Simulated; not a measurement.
{"formula": "BiCu2Te2", "space_group": "P6_3/mmc", "property": "relaxed structure and formation energy", "method": {"name": "r²SCAN+rVV10", "program": "dft", "known_error": "On layered crystals in our tests, it missed measured formation enthalpies by 0.08 eV per atom and volumes by 1.9% on average. Its competing phases and elements may have used any of our builds. Put on one zero, their energies agreed within 0.13 meV per atom in nine of ten, but about one magnetic run in fifty ended in another state."}, "notes": ["A learned potential took the relaxation's first steps, and DFT finished it. No distortion of lower symmetry was looked for, except any that an order of spins or orbitals brings, so the crystal may be unstable against one.", "The values with spin–orbit coupling rest on a further run, with no atom moved. All the others leave it out. In our tests on four compounds of Pb, formation energies lay 0.12 eV per atom below measured enthalpies on average without the coupling, and 0.03 below with it.", "The hull is built from a list of measured and predicted phases of these elements, in the same method. Most of those were relaxed by a learned potential and then loosely by DFT, which in a few left the potential's cell as it was.", "In our tests the cohesive energies of 22 transition metals missed by 0.4 eV per atom on average, and a compound carries its elements' errors in proportion.", "Without spin–orbit coupling, which lowers free atoms of Tl, Pb, Bi and Po, the cohesive energy is too high.", "The states at the Fermi level are averaged over about 0.1 eV.", "The formation energy is relative to rhombohedral Bi, fcc Cu and trigonal Te.", "Our list of phases has no other structure of this formula, so none was compared."], "structure": {"cell": {"a": 4.184, "c": 15.713}, "sites": [["Bi", "2c", "1/3", "2/3", 0.25], ["Cu", "4e", 0, 0, 0.1562], ["Te", "4f", "1/3", "2/3", 0.5923]], "relaxed_in": "r²SCAN+rVV10", "before_relaxation": {"source": "a calculated one from the Alexandria database", "space_group": "P6_3/mmc", "cell": {"a": 4.241, "c": 15.936}, "sites": [["Bi", "2c", "1/3", "2/3", 0.25], ["Cu", "4e", 0, 0, 0.1557], ["Te", "4f", "1/3", "2/3", 0.5934]]}}, "values": {"formation_energy_eV_per_atom": -0.057, "energy_above_hull_meV_per_atom": 96, "cohesive_energy_eV_per_atom": 3.22, "band_gap_eV": 0.0, "states_at_fermi_level_per_eV_per_atom": 0.32, "unenhanced_sommerfeld_coefficient_mJ_per_K2_per_mol_of_atoms": 0.76, "density_g_per_cm3": 8.24, "volume_Å3_per_atom": 23.82, "magnetic_order": "none", "formation_energy_with_spin_orbit_eV_per_atom": -0.026, "band_gap_with_spin_orbit_eV": 0.0, "states_at_fermi_level_with_spin_orbit_per_eV_per_atom": 0.36, "dimensions_of_bonding": 2, "is_polar": false, "nearest_neighbours_Å": {"Cu–Te": 2.62, "Bi–Cu": 2.83}, "neighbours": {"Bi": "6 Cu at 2.83 Å and 6 Te at 3.46 Å", "Cu": "3 Te at 2.62 Å, 3 Bi at 2.83 Å and 1 Cu at 2.95 Å", "Te": "3 Cu at 2.62 Å and 3 Bi at 3.46 Å"}, "lowest_mixture_of_other_formulas": [{"formula": "Bi2Te3", "space_group": "R-3m", "share_of_atoms": 0.5, "formation_energy_eV_per_atom": -0.268, "structure_is_from": "the Materials Project"}, {"formula": "Cu7Te4", "space_group": "P-3m1", "share_of_atoms": 0.275, "formation_energy_eV_per_atom": -0.071, "structure_is_from": "OQMD"}, {"formula": "Cu", "share_of_atoms": 0.225}], "energy_above_that_mixture_meV_per_atom": 96}, "notes_on_the_results": {"notes": ["Through its 6 Te, Bi shares edges with 6 Bi and 6 Cu, and corners with 6 Cu. Through its 3 Te, Cu shares edges with 3 Bi, and corners with 3 Bi and 6 Cu (Cu–Te–Cu 106°).", "The strongest bonds, judged by their lengths, form layers, and the shortest contact between those is Te–Te at 3.78 Å.", "No lower state came from starting with parallel spins."]}, "run_times": {"relaxation_and_ground_state": ["The learned potential PET-MAD, first guess at the structure, which DFT may not use (10 atoms): 13 s on 4 vCPUs (AMD EPYC).", "r²SCAN+rVV10 single point, 4 runs (10 atoms): from 13 s (243 k-points, light settings) to 27 s (243 k-points, spin-polarised, light settings) on 4 vCPUs (Intel Xeon), summing to 80 s.", "r²SCAN+rVV10 relaxation, 2 runs (10 atoms): 7 s (576 k-points, 4 steps) and 26 s (243 k-points, 7 steps) on 16 vCPUs.", "r²SCAN+rVV10 single point with band energies (10 atoms, 300 k-points, bands at 108 k-points): 24 s on 16 vCPUs (Intel Xeon).", "r²SCAN+rVV10 single point with density of states (10 atoms, 98 k-points, 784-point k-mesh for the density of states): 14 s on 16 vCPUs (Intel Xeon).", "r²SCAN+rVV10+SOC single point with density of states (10 atoms, 98 k-points, 784-point k-mesh for the density of states): 21 s on 16 vCPUs (Intel Xeon).", "Together these used 31 vCPU-minutes."]}}